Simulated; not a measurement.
{"formula": "CeCuAl3", "space_group": "I4mm", "property": "surface energy and work function", "of": {"face": "(1 0 1)", "terminations": ["Al, with Al at 0.62 Å and Cu at 1.51 Å beneath it as cut", "Ce, with Al at 0.98 Å and Cu at 1.43 Å beneath it as cut"]}, "method": {"name": "r²SCAN on a slab", "program": "dft"}, "notes": ["The cut breaks 24.8 Ce–Al (3.14 to 3.40 Å), 12.4 Al–Al (2.70 to 2.99 Å), 8.3 Ce–Cu (3.31 Å) and 4.1 Cu–Al (2.45 Å) bonds per nm², for the two new faces together.", "The slab's two sides differ, so its energy and stress are their means, and any pair of numbers is in the order of the terminations.", "The slab is bare and stoichiometric. A learned potential (PET-OMat) chose its cut and starting positions, from which r²SCAN relaxed it, with its middle held.", "The remaining notes are on the crystal's structure and ground state.", "r²SCAN leaves the 4f electron of trivalent Ce at the Fermi level, which can make an insulator a metal. A partly filled 4f shell has several states in r²SCAN, and a calculation can end in one that is up to 0.1 eV per atom above the lowest.", "r²SCAN can give a metal moments that are too large, or that the real one lacks, and can choose the wrong order."], "caution": "Some of these results are doubtful; see the notes after them.", "values": {"mean_surface_energy_J_per_m2": null, "work_function_eV": null}, "structure": {"cell": {"a": 4.228, "c": 10.621}, "sites": [["Ce", "2a", 0, 0, 0], ["Cu", "2a", 0, 0, 0.3655], ["Al", "2a", 0, 0, 0.5907], ["Al", "4b", 0, 0.5, 0.2491]], "relaxed_in": "r²SCAN", "starting_structure": "a calculated one from the Materials Project", "slab": {"atoms": 20, "thickness_A": 15.7, "surface_cell": {"a": 4.23, "b": 6.09, "gamma": 110.3}}}, "ground_state": {"method": "r²SCAN", "program": "dft", "energy_above_hull_meV_per_atom": 0, "magnetic_order": "antiferromagnetic", "kind_of_order_is_decided_in_this_method": false}, "notes_on_the_results": {"notes": ["Those differ slightly, which adds to the error of any difference between the runs, and can by itself fail a check.", "The slab, or the cell that it's set against, may not have kept the crystal's state of spins and orbitals. So its figures are unreliable, and none is given as a value.", "The remaining notes are on the crystal's structure and ground state.", "The magnetic order is undecided, since the lowest states are too close to rank with confidence."], "on_the_method": {"known_error": "None applies, since it gives no value."}}, "run_times": {"this_property": ["The learned potential PET-OMat, first guess at the structure, which DFT may not use (10 atoms): 12 s on 4 vCPUs (AMD EPYC).", "The learned potential PET-OMat, screening and relaxations of candidate slabs, 3 runs (at most 96 atoms): from 34 s (1 face) to 99 s (12 faces) on 16 vCPUs (Intel Xeon), summing to 2.8 min.", "r²SCAN relaxation in a fixed cell (40 atoms, 25 k-points, spin-polarised, cell with vacuum, 4 steps): 5.2 min on 16 vCPUs (AMD EPYC).", "r²SCAN single point, 4 runs (spin-polarised): from 80 s (10 atoms, 1,225 k-points) to 11 min (40 atoms, 49 k-points, cell with vacuum) on 16 vCPUs (AMD EPYC), summing to 19 min.", "r²SCAN relaxation in a fixed cell, with its SCF unconverged, 4 runs (spin-polarised, cell with vacuum): from 7.0 min (20 atoms, 45 k-points) to 20 min (40 atoms, 36 k-points) on 16 vCPUs (AMD EPYC), summing to 47 min.", "r²SCAN relaxation in a fixed cell, 4 runs (spin-polarised, cell with vacuum): from 23 min (20 atoms, 45 k-points, 4 steps) to 1.8 h (40 atoms, 36 k-points, 5 steps) on 32 vCPUs (AMD EPYC), summing to 3.1 h.", "r²SCAN single point, 4 runs (spin-polarised): from 2.6 min (10 atoms, 1,183 k-points) to 63 min (20 atoms, 169 k-points, cell with vacuum) on 16 vCPUs (AMD EPYC), summing to 1.9 h.", "r²SCAN single point (40 atoms, 65 k-points, spin-polarised, cell with vacuum): 85 min on 32 vCPUs (AMD EPYC).", "r²SCAN single point, with its SCF unconverged (40 atoms, 65 k-points, spin-polarised, cell with vacuum): 25 min on 16 vCPUs (AMD EPYC).", "Together these used 200 vCPU-hours.", "These runs were for 5 cuts of its faces together."]}}